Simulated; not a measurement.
{"material": "amorphous Hf₀.₇Ga₀.₃O₁.₈₅ on GaN", "family": "amorphous insulators on GaN and silicon carbide", "design": {"channel": "GaN", "host": "Hf", "guest": "Ga", "share": 0.3, "nitrogen": 0}, "what": "one cell of amorphous Hf₀.₇Ga₀.₃O₁.₈₅", "formula": "Ga12Hf28O74", "method": "Quenched from the melt with the learned potential PET-MAD, which also gave the vibrations, and relaxed with its cell in r²SCAN (our DFT code). The gap with vibrations is from one snapshot, so its difference from the gap at rest is noisy. A gap is at Γ. It passes over one filled level for every 20 anions, and up to as many empty ones that are spread over fewer than ten atoms. The optical permittivity is from r²SCAN in VASP.", "check_against_measurements": {"summary": "Barriers for holes were compared with 18 photoemission values from three groups, mostly of simple oxides on GaN. A change of insulator within one group's values was 0.63 eV off, against 1.03 eV for predicting no change, but among the metal oxides alone it was hardly better than predicting no change. Barriers for electrons failed the same check (1.6 eV off, no better than no change), and oxynitrides, the interface's own dipole and the other properties are unchecked.", "properties": {"barrier for holes": {"bar": "missed, with an error in a change of 0.63 eV, where 0.5 was allowed and predicting no change gives 1.03", "least_change_taken_as_resolved": "0.65 eV"}}, "failed": {"barrier for electrons": "an error in a change of 1.63 eV, against a bar of 0.50 and 1.60 for predicting no change"}}, "known_limit": "Against 12 measured cases on GaN and SiC, ten of this method's conduction edges were within about 0.8 eV, as often high as low. MgO's was about 3 eV too low, and that of an oxide of Al and Ti 1.5 eV too high. So a change in the barrier for electrons between insulators was no better than predicting none.", "caveats": ["By our own rule, a cell is partly crystallised if its cations' strongest Bragg peak is over half a perfect crystal's. Glassy ones have 0.15 to 0.4 of it, and some lie between.", "The hybrid's gaps of these glasses can miss those of real films by about 2 eV either way. Silica's is 9.9 eV against a measured 8.9 (Afanas'ev and Stesmans, 2000), and MgO's barriers on GaN are 2.3 eV for holes and 0.1 for electrons, against a measured 1.2 and 2.8 (Supardan and colleagues, 2019)."], "quench_ps": 13.8, "partly_crystallised": false, "density_g_cm3": 7.295, "optical_permittivity_zz": 3.562, "gap_ev": {"r2scan": 4.133, "hse06": 5.204, "dielectric_dependent_pbe0": 6.25, "dielectric_dependent_pbe0_with_vibrations": 5.976}, "cations": {"Ga": {"anions_around": 4.25, "median_bond_angstrom": 1.871}, "Hf": {"anions_around": 6.286, "median_bond_angstrom": 2.099}}, "largest_force_left_ev_angstrom": 0.022, "structure_from_learned_potential": {"lattice_angstrom": [[11.724, 0.0, 0.0], [0.0, 11.724, 0.0], [0.0, 0.0, 11.724]], "sites_fractional": [["O", 0.5322, 0.8162, 0.3028], ["Ga", 0.7013, 0.7971, 0.0513], ["O", 0.4064, 0.7161, 0.0128], ["O", 0.206, 0.1232, 0.8418], ["Hf", 0.6875, 0.8322, 0.3622], ["O", 0.6582, 0.6385, 0.0825], ["Hf", 0.6426, 0.99, 0.891], ["O", 0.0385, 0.7001, 0.3282], ["Hf", 0.0217, 0.6373, 0.9985], ["O", 0.1255, 0.1647, 0.5059], ["O", 0.7575, 0.8521, 0.1839], ["Hf", 0.2895, 0.5273, 0.5242], ["O", 0.9958, 0.0558, 0.7379], ["Hf", 0.1869, 0.6251, 0.2621], ["O", 0.5452, 0.2223, 0.3672], ["O", 0.7602, 0.6779, 0.314], ["Hf", 0.8469, 0.4037, 0.5933], ["Hf", 0.7387, 0.1907, 0.7342], ["O", 0.882, 0.4993, 0.2995], ["Hf", 0.8765, 0.3225, 0.3231], ["O", 0.6737, 0.4449, 0.2364], ["O", 0.3174, 0.3805, 0.4133], ["O", 0.6715, 0.7743, 0.5172], ["O", 0.1713, 0.7198, 0.9753], ["O", 0.6853, 0.063, 0.0357], ["Hf", 0.2007, 0.7285, 0.7994], ["O", 0.7153, 0.0099, 0.3872], ["O", 0.0543, 0.3124, 0.2775], ["Hf", 0.5293, 0.2916, 0.9448], ["O", 0.404, 0.1889, 0.9753], ["O", 0.571, 0.8558, 0.9906], ["Hf", 0.8801, 0.0313, 0.3275], ["O", 0.6, 0.8441, 0.7577], ["O", 0.5386, 0.5788, 0.3858], ["O", 0.1412, 0.5109, 0.3964], ["O", 0.8992, 0.0679, 0.1603], ["O", 0.7486, 0.364, 0.4467], ["Ga", 0.7004, 0.7662, 0.6687], ["Hf", 0.7012, 0.5378, 0.3849], ["O", 0.2829, 0.4431, 0.8211], ["O", 0.2948, 0.8671, 0.8701], ["Hf", 0.3218, 0.0457, 0.9289], ["Hf", 0.047, 0.1567, 0.8746], ["O", 0.9765, 0.3844, 0.4706], ["Ga", 0.6057, 0.2988, 0.2293], ["Ga", 0.2767, 0.802, 0.0599], ["Hf", 0.134, 0.4497, 0.739], ["O", 0.849, 0.8187, 0.6884], ["O", 0.7758, 0.3808, 0.7542], ["O", 0.3508, 0.5577, 0.212], ["O", 0.2314, 0.3615, 0.0961], ["Ga", 0.6807, 0.5157, 0.8197], ["O", 0.4302, 0.5044, 0.6098], ["O", 0.5543, 0.4078, 0.8104], ["Hf", 0.7925, 0.1788, 0.0772], ["Ga", 0.1813, 0.0533, 0.3936], ["O", 0.761, 0.4701, 0.9506], ["O", 0.8846, 0.6454, 0.1113], ["O", 0.9467, 0.9742, 0.5029], ["Ga", 0.8868, 0.3772, 0.884], ["Ga", 0.3953, 0.2623, 0.3454], ["O", 0.743, 0.2079, 0.2692], ["Hf", 0.9767, 0.5663, 0.4326], ["Hf", 0.1527, 0.3207, 0.4257], ["O", 0.1844, 0.9158, 0.4633], ["O", 0.3702, 0.688, 0.7687], ["O", 0.8188, 0.5587, 0.5138], ["O", 0.2741, 0.765, 0.2135], ["O", 0.9028, 0.1728, 0.4187], ["O", 0.669, 0.1705, 0.5862], ["O", 0.6116, 0.1773, 0.8463], ["O", 0.0013, 0.9992, 0.9486], ["Hf", 0.789, 0.5055, 0.1173], ["Ga", 0.8932, 0.7673, 0.2136], ["O", 0.2037, 0.601, 0.6542], ["O", 0.0658, 0.8109, 0.7413], ["O", 0.556, 0.6212, 0.8606], ["O", 0.4474, 0.317, 0.2069], ["O", 0.9269, 0.7299, 0.8871], ["Hf", 0.9831, 0.1162, 0.5802], ["O", 0.9763, 0.4619, 0.9904], ["Ga", 0.5199, 0.6065, 0.0165], ["Ga", 0.6727, 0.1586, 0.433], ["O", 0.891, 0.8567, 0.3478], ["Hf", 0.0599, 0.9907, 0.1112], ["O", 0.0339, 0.325, 0.8166], ["Hf", 0.0366, 0.837, 0.452], ["O", 0.4678, 0.9893, 0.8586], ["O", 0.8845, 0.2386, 0.6408], ["O", 0.2347, 0.9639, 0.0655], ["O", 0.1028, 0.5503, 0.1404], ["Hf", 0.91, 0.9067, 0.8262], ["O", 0.4665, 0.4569, 0.015], ["O", 0.014, 0.8308, 0.125], ["Hf", 0.9427, 0.6718, 0.7192], ["O", 0.1833, 0.3881, 0.5867], ["O", 0.7586, 0.6216, 0.7302], ["O", 0.7777, 0.8763, 0.9329], ["O", 0.871, 0.3404, 0.1423], ["Hf", 0.4333, 0.682, 0.3084], ["O", 0.7768, 0.0314, 0.7803], ["O", 0.0641, 0.1954, 0.0449], ["Ga", 0.3633, 0.4252, 0.1305], ["O", 0.0012, 0.7006, 0.5465], ["O", 0.0797, 0.594, 0.8301], ["Hf", 0.4646, 0.8062, 0.859], ["O", 0.6437, 0.2829, 0.0726], ["O", 0.2653, 0.1759, 0.3445], ["O", 0.0655, 0.016, 0.2903], ["Hf", 0.0701, 0.3565, 0.1093], ["O", 0.3057, 0.6628, 0.4167], ["O", 0.8547, 0.2228, 0.9165], ["Hf", 0.4227, 0.5202, 0.7732], ["O", 0.9701, 0.5017, 0.6668]]}, "structure_after_r2scan": {"lattice_angstrom": [[11.805, 0.102, -0.016], [0.102, 11.405, -0.0], [-0.016, -0.0, 11.868]], "sites_fractional": [["O", 0.526, 0.8233, 0.3113], ["Ga", 0.6969, 0.7999, 0.0537], ["O", 0.4008, 0.7202, 0.0087], ["O", 0.2077, 0.1288, 0.8397], ["Hf", 0.6824, 0.8365, 0.3647], ["O", 0.651, 0.6387, 0.0863], ["Hf", 0.641, 0.9912, 0.891], ["O", 0.0383, 0.6996, 0.3248], ["Hf", 0.024, 0.6388, 0.9968], ["O", 0.1267, 0.1602, 0.5047], ["O", 0.7527, 0.8575, 0.1841], ["Hf", 0.2908, 0.5253, 0.525], ["O", 0.9966, 0.0557, 0.7379], ["Hf", 0.1866, 0.6234, 0.2637], ["O", 0.5508, 0.2219, 0.368], ["O", 0.7378, 0.6744, 0.3119], ["Hf", 0.8503, 0.4028, 0.595], ["Hf", 0.7388, 0.1948, 0.7405], ["O", 0.8771, 0.5016, 0.3011], ["Hf", 0.8798, 0.3214, 0.319], ["O", 0.6725, 0.4405, 0.2434], ["O", 0.3188, 0.3787, 0.4111], ["O", 0.6707, 0.777, 0.5178], ["O", 0.1722, 0.7227, 0.9717], ["O", 0.6872, 0.0641, 0.0354], ["Hf", 0.2017, 0.7318, 0.7972], ["O", 0.7145, 0.0212, 0.3973], ["O", 0.055, 0.3122, 0.2768], ["Hf", 0.5308, 0.2926, 0.9495], ["O", 0.4051, 0.1921, 0.9783], ["O", 0.5676, 0.8555, 0.9881], ["Hf", 0.8708, 0.0361, 0.3247], ["O", 0.5996, 0.8462, 0.757], ["O", 0.5285, 0.5755, 0.3945], ["O", 0.1401, 0.5092, 0.3962], ["O", 0.9034, 0.066, 0.1586], ["O", 0.7479, 0.344, 0.449], ["Ga", 0.7015, 0.7685, 0.6677], ["Hf", 0.6908, 0.5354, 0.3892], ["O", 0.2878, 0.4371, 0.816], ["O", 0.2933, 0.8737, 0.8593], ["Hf", 0.3214, 0.0491, 0.9285], ["Hf", 0.0484, 0.154, 0.8728], ["O", 0.9762, 0.3833, 0.47], ["Ga", 0.6094, 0.2906, 0.2297], ["Ga", 0.2734, 0.8012, 0.0634], ["Hf", 0.1384, 0.4469, 0.7366], ["O", 0.848, 0.8211, 0.6894], ["O", 0.7828, 0.3816, 0.7571], ["O", 0.354, 0.5577, 0.214], ["O", 0.2339, 0.3561, 0.1054], ["Ga", 0.6846, 0.5196, 0.8248], ["O", 0.43, 0.4991, 0.6112], ["O", 0.5608, 0.4075, 0.8147], ["Hf", 0.7953, 0.179, 0.0754], ["Ga", 0.1828, 0.0481, 0.3922], ["O", 0.7698, 0.4768, 0.9536], ["O", 0.8832, 0.6469, 0.1106], ["O", 0.9397, 0.9703, 0.5022], ["Ga", 0.8921, 0.3803, 0.886], ["Ga", 0.3989, 0.2576, 0.344], ["O", 0.7546, 0.2025, 0.2566], ["Hf", 0.974, 0.5651, 0.4306], ["Hf", 0.1549, 0.3181, 0.4239], ["O", 0.1828, 0.9108, 0.4675], ["O", 0.3709, 0.6866, 0.767], ["O", 0.8135, 0.5534, 0.5102], ["O", 0.2709, 0.7677, 0.2154], ["O", 0.9143, 0.1726, 0.4138], ["O", 0.6532, 0.1763, 0.6037], ["O", 0.6139, 0.1771, 0.8514], ["O", 0.0024, 0.9957, 0.9485], ["Hf", 0.7819, 0.5101, 0.1242], ["Ga", 0.8945, 0.7785, 0.2033], ["O", 0.203, 0.6023, 0.652], ["O", 0.064, 0.8121, 0.7394], ["O", 0.5557, 0.6238, 0.8638], ["O", 0.4514, 0.3094, 0.2061], ["O", 0.9275, 0.7275, 0.8842], ["Hf", 0.9855, 0.1105, 0.5786], ["O", 0.9913, 0.459, 0.9837], ["Ga", 0.5155, 0.61, 0.0168], ["Ga", 0.6735, 0.1765, 0.4542], ["O", 0.885, 0.8553, 0.3427], ["Hf", 0.0623, 0.9968, 0.1109], ["O", 0.0334, 0.3225, 0.8079], ["Hf", 0.0353, 0.8382, 0.4434], ["O", 0.467, 0.9945, 0.8579], ["O", 0.8755, 0.2295, 0.6314], ["O", 0.2357, 0.9661, 0.0631], ["O", 0.1043, 0.551, 0.1405], ["Hf", 0.9069, 0.9064, 0.8298], ["O", 0.4628, 0.4577, 0.0157], ["O", 0.0172, 0.8292, 0.1177], ["Hf", 0.9478, 0.6739, 0.7147], ["O", 0.1856, 0.3852, 0.5839], ["O", 0.7587, 0.6199, 0.7274], ["O", 0.7757, 0.8726, 0.9358], ["O", 0.8755, 0.3468, 0.139], ["Hf", 0.4292, 0.6853, 0.314], ["O", 0.7769, 0.0309, 0.7846], ["O", 0.0696, 0.1898, 0.045], ["Ga", 0.3654, 0.4216, 0.1326], ["O", 0.9951, 0.703, 0.541], ["O", 0.0844, 0.5934, 0.8279], ["Hf", 0.4632, 0.8088, 0.855], ["O", 0.6476, 0.2903, 0.0732], ["O", 0.2681, 0.1712, 0.3448], ["O", 0.0662, 0.0041, 0.2919], ["Hf", 0.0733, 0.3569, 0.1106], ["O", 0.3009, 0.6639, 0.4171], ["O", 0.8607, 0.2224, 0.9176], ["Hf", 0.4254, 0.5166, 0.7723], ["O", 0.9741, 0.5012, 0.6615]]}, "run_times": ["r²SCAN and HSE06 on the channel's crystal in our DFT code (4 atoms): 11 s on 16 vCPUs (Intel Xeon).", "melt, quench and vibrations of the glass with PET-MAD, 6 runs (114 atoms): 1,248 to 3,515 s each on 4 vCPUs (AMD EPYC, Intel Xeon).", "r²SCAN relaxation of the glass in our DFT code, 6 runs (114 atoms): 141 to 385 s each on 16 vCPUs (AMD EPYC).", "levels of the glass in our DFT code, once with HSE06 and twice with dielectric-dependent PBE0, 6 runs (114 atoms): 635 to 1,113 s each on 16 vCPUs (AMD EPYC, Intel Xeon).", "melt and quench of the insulator on the channel with PET-MAD, 10 runs (291 atoms): 1,010 to 2,972 s each on 16 vCPUs (AMD EPYC, Intel Xeon).", "r²SCAN relaxation of the stack in our DFT code, 10 runs (381 atoms): 409 to 801 s each on 16 vCPUs (AMD EPYC, Intel Xeon)."]}